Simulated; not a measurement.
{"formula": "MgNiRhGa", "space_group": "F-43m", "property": "optical response and colour of a metal", "method": {"name": "r²SCAN", "program": "dft", "known_error": "In our tests on 21 metals, its reflectance near 633 nm missed the measured one by 4 percentage points in the median, but by 19 to 28 in copper, TiN and AuAl₂, and in an earlier test by 38 in VN."}, "notes": ["The spectrum is that of independent particles, without local fields or spin–orbit coupling. The free electrons' damping isn't calculated, but taken as 0.1 eV. The transitions between bands are smeared by 0.1 eV, and their lifetimes, which would smooth peaks and dips, are left out.", "A reflectance is a flat surface's at normal incidence, and the colour is that of its mirror reflection in daylight. They and ε are means over polarisations. The film is free-standing and has that mean ε, and the sunlight is AM1.5G. The sphere is far smaller than the wavelength, and a value for a range is a mean over photon energy.", "The lowest plasmon is taken as the first energy at which ε₁ rises through zero with an ε₂ under 2, or under 5 if that zero is sharp. The strongest peak of energy loss can lie far higher. Over 8 eV ε₁ often grazes zero, so the plasmon can be many eV wide, and another zero could have counted. Its energy hasn't been tested against measurement."], "values": {"unscreened_plasma_energy_of_free_electrons_eV": 5.29, "lowest_plasmon_eV": 16.49, "interband_onset_eV": null, "reflectance_percent": {"450 nm": 48, "550 nm": 53, "633 nm": 53, "650 nm": 53}, "permittivity_at_633_nm": {"ε1": -2.1, "ε2": 16}, "interband_ε2": {"0.5 eV": 43, "0.75 eV": 27, "1 eV": 22, "1.25 eV": 19, "1.5 eV": 17, "2 eV": 16, "3 eV": 8.9, "5 eV": 8.0}, "plasmonic_quality_−ε1/ε2_at_633_nm": 0.13, "colour_CIELAB": {"L*": 77, "a*": 1, "b*": 5, "C*": 5}, "sunlight_absorbed_by_an_opaque_piece_percent": 41, "daylight_through_a_10_nm_film_percent": 31, "absorption_of_a_small_sphere_in_water_um2_per_um3": {"400 to 700 nm": 22, "700 to 1350 nm": 6.9}, "mean_interband_ε2_from_800_to_2500_nm": 24}, "structure": {"cell": {"a": 5.964}, "sites": [["Mg", "4a", 0, 0, 0], ["Ni", "4c", 0.25, 0.25, 0.25], ["Rh", "4d", 0.75, 0.75, 0.75], ["Ga", "4b", 0.5, 0.5, 0.5]], "relaxed_in": "r²SCAN", "starting_structure": "a calculated one from the Open Quantum Materials Database"}, "ground_state": {"method": "r²SCAN", "program": "dft", "energy_above_hull_meV_per_atom": 43, "magnetic_order": "none"}, "notes_on_the_results": {"notes": ["The mean ε₁ first rises through zero at 3.34 eV, but with an ε₂ of 7.2 that is too damped to count as a plasmon. The lowest zero that is sharp, or has little loss, is the plasmon at 16.49 eV.", "Up to 8 eV, the mean ε₂ of the transitions between bands has a local peak of 9.4 at 3.9 eV. It is already over 1 at 0.3 eV, the lowest energy that is looked at, so no onset is given. A clear window, in which it stays under 1 just above the plasmon, is looked for only where the plasmon lies under 5 eV.", "Between 0.5 and 5 eV, a small sphere of it in water absorbs with its most prominent peak at 3.32 eV, where its cross-section for each volume is 40 μm² per μm³ and ε is −0.14 + 7.3i. By 5 eV that cross-section has risen further, to 54. The sphere's plasmon needs ε₁ near −3.5 and a small ε₂."]}, "run_times": {"this_property": ["r²SCAN single point with independent-particle optics (4 atoms, 10×10×10 k-mesh, 58 bands, k·p interpolation between the k-points): 26 s on 4 vCPUs (AMD EPYC)."]}}